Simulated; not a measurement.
{"formula": "CrNpF6", "space_group": "R-3", "property": "band gap", "method": {"name": "HSE06, without phonons or spin–orbit coupling", "program": "dft", "known_error": "We have no test on such magnets, and in our tests on four magnetic dioxides of actinides HSE06 missed the measured gap by 0.3 eV on average."}, "notes": ["Excitations within a partly filled d shell can absorb light far below this gap.", "Spin–orbit coupling, which is left out, splits a partly filled f shell, and may change this gap markedly.", "Coordinates of k are in the reciprocal axes of the conventional cell.", "The remaining notes are on the crystal's structure and ground state.", "A partly filled 5f shell has several states in r²SCAN, and a calculation can end in one that is up to 0.1 eV per atom above the lowest, with another gap and another ranking of the magnetic orders. An order of the 5f electrons can distort a crystal far more here than it really does: in our tests it strained a cubic one by 3.5%.", "The ground state's moments on neptunium are the spins alone, without the orbital moments that spin–orbit coupling brings. The real moments on neptunium, and their order, may be quite different, or they may vanish.", "r²SCAN puts the filled 5f levels of neptunium too high and the empty ones too low, so the real gap may be much wider than r²SCAN's, as it was by 1.5 to 2 eV in our tests of three dioxides.", "r²SCAN+U can choose the wrong magnetic order, or give one to a crystal that really has none."], "structure": {"cell": {"a": 5.237, "c": 15.214}, "sites": [["Cr", "3a", 0, 0, 0], ["Np", "3b", 0, 0, 0.5], ["F", "18f", 0.002, 0.296, 0.0748]], "relaxed_in": "r²SCAN+U (U = 1 eV on Cr)", "starting_structure": "a calculated one from the Alexandria database"}, "values": {"band_gap_eV": 2.52, "gap_type": "direct", "valence_top_at": "zone-boundary point k = (0, 0.5, 1)", "conduction_bottom_at": "zone-boundary point k = (0, 0.5, 1)", "least_direct_gap_eV": 2.52, "band_gap_with_spin_orbit_eV": null, "sizes_of_the_largest_moments_within_atomic_spheres_μB": {"Np": 3.44, "Cr": 2.46}}, "ground_state": {"method": "r²SCAN+U", "program": "dft", "energy_above_hull_meV_per_atom": 87, "band_gap_eV": 1.09, "band_gap_with_spin_orbit_eV": 0.88, "magnetic_order": "ferromagnetic", "kind_of_order_is_decided_in_this_method": false}, "notes_on_the_results": {"notes": ["Both edges belong to the majority spin.", "The valence bands are as high at Γ, to within 0.01 eV.", "HSE06 with spin–orbit coupling isn't set up here for magnets. The change that the coupling makes in r²SCAN+U would leave a gap of 2.31 eV, but what it does to this partly filled shell there needn't hold in HSE06.", "The remaining notes are on the crystal's structure and ground state.", "The crystal's relaxation began in space group C2/m with 8 atoms in the primitive cell, and didn't keep that symmetry, though it ended within 0.03 Å of some that it had lacked."]}, "run_times": {"this_property": ["HSE06 single point with band energies, 2 runs (8 atoms, 60 k-points, bands at 8 k-points, spin-polarised): 2.6 to 3.5 min each on 16 vCPUs (Intel Xeon).", "PBEsol+U single point, 2 runs (8 atoms, 3×3×3 k-mesh, spin-polarised): 14 to 28 s each on 4 vCPUs (Intel Xeon).", "PBEsol+U search for the lowest filling of the orbitals (8 atoms, 3×3×3 k-mesh, spin-polarised, light settings): 49 s on 4 vCPUs (Intel Xeon).", "Together these used 1.7 vCPU-hours."]}}